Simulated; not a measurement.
{"formula": "TiAuIn", "space_group": "P6_3/mmc", "property": "electric field gradients and quadrupole couplings", "method": {"name": "r²SCAN", "program": "dft", "known_error": "These runs use's own PAW data, which differ from the ground state's."}, "notes": ["The gradients are for atoms at rest. Vzz is the tensor's principal value of largest size. A coupling is the size of eQVzz/h, for the isotope's tabulated quadrupole moment Q (Stone, IAEA, INDC(NDS)-0833, 2021).", "Spin–orbit coupling is left out, which can move the gradients at and beside Au and In. In our tests it moved some heavy elements' by next to nothing, and Bi's in Bi₂Se₃ by over half."], "caution": "Some of these results are doubtful; see the notes after them.", "values": {"sites": {"Ti": {"Vzz_1e21_V_per_m2": 1.18, "asymmetry": 0.0, "isotope": "49Ti", "quadrupole_coupling_size_MHz": 7.06, "highest_NQR_line_MHz": 1.51}, "Au": {"Vzz_1e21_V_per_m2": -11.1, "asymmetry": 0.0, "Vzz_axis": "along c (towards a neighbouring Ti)", "isotope": "197Au", "quadrupole_coupling_size_MHz": 146, "highest_NQR_line_MHz": 73.2}, "In": {"Vzz_1e21_V_per_m2": 4.72, "asymmetry": 0.0, "isotope": "115In", "quadrupole_coupling_size_MHz": 88.1, "highest_NQR_line_MHz": 14.7}}}, "structure": {"cell": {"a": 4.633, "c": 5.971}, "sites": [["Ti", "2c", "1/3", "2/3", 0.25], ["Au", "2d", "1/3", "2/3", 0.75], ["In", "2a", 0, 0, 0]], "relaxed_in": "r²SCAN", "starting_structure": "a calculated one from the Alexandria database"}, "ground_state": {"method": "r²SCAN", "program": "dft", "energy_above_hull_meV_per_atom": 83, "magnetic_order": "none", "kind_of_order_is_decided_in_this_method": false}, "notes_on_the_results": {"notes": ["By Löwdin's projections in the DFT code, Au's d orbitals hold 9.54 electrons, and dxy + dx²−y² − (dxz + dyz)/2 − dz² is −0.08, with z along the axis of Vzz. These counts move charge from anions to cations, so they compare only between sites with like neighbours, and to about 0.03 electron. A positive imbalance makes Vzz more positive, but uneven p orbitals, which aren't counted, often outweigh it.", "The gradient at Au is less sure than the known error says. Those of linear gold(I) were 11 to 38% too small, and those of square-planar gold(III) up to 1.9 mm/s off, most of all where the measured one is near zero.", "At Ti and In, a coarser mesh of k-points may change the gradient by up to a quarter, or by 0.04 × 10²¹ V/m² where it is small.", "The remaining notes are on the crystal's structure and ground state.", "Another structure of this formula, one built by analogy with a form of ZrAuIn, in space group F-43m, lies 79 meV per atom below the crystal."]}, "run_times": {"this_property": ["r²SCAN single point with electric field gradients (6 atoms, 4,200 k-points): 19 s on 4 vCPUs (Intel Xeon).", "r²SCAN single point with electric field gradients on a coarser k-mesh as a check (6 atoms, 2,156 k-points): 20 s on 4 vCPUs (Intel Xeon).", "r²SCAN single point (6 atoms, 1,089 k-points): 19 s on 4 vCPUs (Intel Xeon).", "Together these used 3.9 vCPU-minutes."]}}